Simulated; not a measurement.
{"formula": "Mg2CrN3", "space_group": "Cmc2_1", "property": "orbital make-up of the electronic states", "method": {"name": "r²SCAN, with Löwdin's projections of the states", "program": "our DFT code", "known_error": "In our tests on 61 crystals, our DFT code and VASP agreed within 0.05 eV on a centre and 1 point on a share nine times in ten, but another choice of orbitals often changes a share by 10 to 60% of itself, and typically moves a centre by 0.1 eV, or by 0.3 for an early metal's d and 0.7 for a metal's p."}, "notes": ["Our DFT code projects the states on free atoms' orbitals, made orthogonal by Löwdin's method, and our own script averages over energy, so counts and shares are approximate.", "A shell's centre is the mean energy of the middle 80% of its filled states, over all its element's atoms, and its marks are the means around their 10% and 90% points. Its count includes its share of the bonds, so a formally empty shell has one too.", "What a shell has below the lowest energy that is counted, as in the 2s bands of N, O and F, is left out, so its count can be short.", "Energies are from the valence-band top, and states are counted down to −12 eV. A shell may have gaps between its marks, so its centre is a mean and needn't be a level. Weight in a distant band can pull a mark far out, and the centre too.", "The shares of the highest filled and the lowest empty state are means over any states that are degenerate with them. Those within 0.3 eV can differ, since a flatter band nearby can outweigh that state.", "The rest of the states lies in shells that aren't named, such as most elements' outer s, or in no orbital, as between the atoms. Most metals' empty p shells aren't projected on, so their neighbours' counts and shares take in part of that weight.", "The remaining notes are on the crystal's structure and ground state.", "r²SCAN can choose the wrong magnetic order, or give one to a crystal that really has none."], "caution": "The crystal's structure or ground state is in some doubt; see the notes after the results.", "structure": {"cell": {"a": 9.978, "b": 5.821, "c": 4.83}, "sites": [["Mg", "8b", 0.1625, 0.17, 0], ["Cr", "4a", 0, 0.3279, 0.4841], ["N", "4a", 0, 0.3716, 0.1079], ["N", "8b", 0.1492, 0.1844, 0.555]], "relaxed_in": "r²SCAN", "starting_structure": "a calculated one from the Materials Project"}, "values": {"filled_shells": {"Cr 3d": {"electrons_per_atom": 4.2, "centre_eV": -3.95, "lower_mark_eV": -5.5, "upper_mark_eV": -0.6}, "N 2p": {"electrons_per_atom": 4.5, "centre_eV": -3.53, "lower_mark_eV": -5.4, "upper_mark_eV": -1.8}}, "shares_within_0.3_eV_of_the_valence_band_top_percent": {"Cr 3d": 58, "N 2p": 33, "the rest": 9}, "shares_within_0.3_eV_of_the_conduction_band_bottom_percent": {"Cr 3d": 58, "N 2p": 34, "the rest": 8}, "shares_of_the_highest_filled_state_percent": {"Cr 3d": 56, "N 2p": 36, "the rest": 8}, "shares_of_the_lowest_empty_state_percent": {"Cr 3d": 61, "N 2p": 30, "the rest": 8}, "other_spins_edge_below_the_valence_band_top_eV": 1.29, "other_spins_edge_above_the_conduction_band_bottom_eV": 0.9, "top_and_bottom_have_opposite_spins": false}, "ground_state": {"method": "r²SCAN", "program": "our DFT code", "energy_above_hull_meV_per_atom": 26, "magnetic_order": "ferromagnetic"}, "notes_on_the_results": {"notes": ["The remaining notes are on the crystal's structure and ground state.", "Calculated moments can open a gap as narrow as this crystal's in one that is really a metal, as r²SCAN's do in TaSe₂, though a real gap may also be wider."]}, "run_times": {"this_property": ["Our DFT code, r²SCAN single point with density of states (12 atoms, 6×6×6 k-mesh, 1,452-point k-mesh for the density of states, spin-polarised): 68 s on 16 vCPUs (AMD EPYC)."]}}